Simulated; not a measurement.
{"formula": "AgMg2SnSe4", "space_group": "I-42m", "property": "orbital make-up of the electronic states", "method": {"name": "r²SCAN+rVV10, with Löwdin's projections of the states", "program": "our DFT code", "known_error": "In our tests on 61 crystals, our DFT code and VASP agreed within 0.05 eV on a centre and 1 point on a share nine times in ten, but another choice of orbitals often changes a share by 10 to 60% of itself, and typically moves a centre by 0.1 eV, or by 0.3 for an early metal's d and 0.7 for a metal's p."}, "notes": ["Our DFT code projects the states on free atoms' orbitals, made orthogonal by Löwdin's method, and our own script averages over energy, so counts and shares are approximate.", "A shell's centre is the mean energy of the middle 80% of its filled states, over all its element's atoms, and its marks are the means around their 10% and 90% points. Its count includes its share of the bonds, so a formally empty shell has one too.", "Energies are from the Fermi level, and states are counted down to −12 eV, or −17 for Sn 5s, Sn 5p and Se 4p. A shell may have gaps between its marks, so its centre is a mean and needn't be a level. Weight in a distant band can pull a mark far out, and the centre too.", "Densities of states are of both spins, and are converged to about 5%, except beside narrow peaks and in dips. Those at the Fermi level are averaged over about 0.1 eV, so beside a steep edge they take in its tail.", "The rest of the states lies in shells that aren't named, such as most elements' outer s, or in no orbital, as between the atoms. Most metals' empty p shells aren't projected on, so their neighbours' counts and shares take in part of that weight.", "These states are calculated without spin–orbit coupling, which would split Se 4p and Sn 5p."], "caution": "The crystal's structure or ground state is in some doubt; see the notes after the results.", "structure": {"cell": {"a": 6.078, "c": 12.046}, "sites": [["Ag", "2a", 0, 0, 0], ["Mg", "4d", 0, 0.5, 0.25], ["Sn", "2b", 0, 0, 0.5], ["Se", "8i", 0.2448, 0.2448, 0.1322]], "relaxed_in": "r²SCAN+rVV10", "starting_structure": "a calculated one from the Alexandria database"}, "values": {"filled_shells": {"Ag 4d": {"electrons_per_atom": 9.8, "centre_eV": -4.1, "lower_mark_eV": -5.1, "upper_mark_eV": -2.1}, "Sn 5s": {"electrons_per_atom": 1.6, "centre_eV": -7.11, "lower_mark_eV": -11.7, "upper_mark_eV": -0.4}, "Sn 5p": {"electrons_per_atom": 1.8, "centre_eV": null, "lower_mark_eV": null, "upper_mark_eV": -2.9}, "Se 4p": {"electrons_per_atom": 5.0, "centre_eV": -3.59, "lower_mark_eV": -5.4, "upper_mark_eV": -1.8}}, "states_at_the_fermi_level_per_eV_per_atom": 0.31, "mean_states_per_eV_per_atom_in_ranges_from_the_fermi_level": {"−1.5 to 0 eV": 0.085, "−0.3 to 0 eV": 0.34, "0 to 0.3 eV": 0.3, "0 to 1.5 eV": 0.091}, "shares_at_the_fermi_level_percent": {"Se 4p": 62, "Sn 5s": 27, "Ag 4d": 2, "Sn 5p": 1, "the rest": 9}, "states_at_the_fermi_level_per_eV_per_atom_of_its_element": {"Ag 4d": 0.056, "Sn 5s": 0.66, "Sn 5p": 0.013, "Se 4p": 0.38}}, "ground_state": {"method": "r²SCAN+rVV10", "program": "our DFT code", "energy_above_hull_meV_per_atom": 132, "magnetic_order": "ferromagnetic", "kind_of_order_is_decided_in_this_method": false}, "notes_on_the_results": {"notes": ["Part of Sn 5p lies far down, among the s bands, which pull its lower mark down to −13.7 eV, and can pull its centre too, which comes out at −5.39 eV, so neither is given as a value.", "Within 1.5 eV of the Fermi level the density of states, per eV and atom and averaged over about 0.1 eV, is highest (0.35) at −0.20 eV. It stays above half of that from −0.38 to +0.38 eV. Unaveraged, it is under 0.002, as in a gap or a very light band, from about +0.53 to +1.23 eV.", "The remaining notes are on the crystal's structure and ground state.", "The magnetic order is undecided, since the lowest states are too close to rank with confidence. DFT often gives a metal weak moments that the real one lacks, so this one's may not be real."]}, "run_times": {"this_property": ["Our DFT code, r²SCAN+rVV10 single point with density of states (8 atoms, 7×7×7 k-mesh, 12×12×12 k-mesh for the density of states, spin-polarised): 84 s on 16 vCPUs (AMD EPYC)."]}}